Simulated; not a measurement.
{"formula": "Sr2Au6ZnSi", "space_group": "R-3m", "property": "Mössbauer parameters", "of": {"nucleus": "197Au"}, "method": {"name": "r²SCAN", "program": "dft", "known_error": "Those of linear gold(I) were 11 to 38% too small, and those of square-planar gold(III) up to 1.9 mm/s off, most of all where the measured one is near zero."}, "notes": ["Spin–orbit coupling is left out, which can move the gradients at and beside Au. In our tests it moved some heavy elements' by next to nothing, and Bi's in Bi₂Se₃ by over half.", "The line was fitted to shifts from −1.47 to +2.45 mm/s, so one outside that range may be further off."], "values": {"sites": {"Au": {"isomer_shift_mm_per_s": null, "quadrupole_splitting_mm_per_s": -2.49, "Vzz_1e21_V_per_m2": -23.1, "asymmetry": {"from": 0.31, "to": 0.33}, "Vzz_axis": "towards a neighbouring Si"}}}, "structure": {"cell": {"a": 6.701, "c": 17.511}, "sites": [["Sr", "6c", 0, 0, 0.2833], ["Au", "18h", 0.1429, 0.8571, 0.1097], ["Zn", "3a", 0, 0, 0], ["Si", "3b", 0, 0, 0.5]], "relaxed_in": "r²SCAN", "starting_structure": "a calculated one from the Alexandria database"}, "ground_state": {"method": "r²SCAN", "program": "dft", "energy_above_hull_meV_per_atom": 84, "magnetic_order": "none"}, "notes_on_the_results": {"notes": ["The parameters are for atoms at rest. Velocities are for the γ ray of 77.3 keV. The splitting has the sign of eQVzz, for the ground level's tabulated quadrupole moment Q of +547 mb (Stone, IAEA, INDC(NDS)-0833, 2021).", "At Au the isomer shift comes out as +4.01 mm/s.", "By Löwdin's projections in the DFT code, Au's d orbitals hold 9.70 electrons, and dxy + dx²−y² − (dxz + dyz)/2 − dz² is +0.10, with z along the axis of Vzz. These counts move charge from anions to cations, so they compare only between sites with like neighbours, and to about 0.03 electron. A positive imbalance makes Vzz more positive, but uneven p orbitals, which aren't counted, often outweigh it.", "The isomer shift is against a source in Pt, from the density at the nucleus by a straight line that is fitted to the measured shifts of 12 sites. It misses those by nearly a fifth of their range, so the shift isn't given as a value.", "The remaining notes are on the crystal's structure and ground state.", "The crystal's relaxation began in space group C2/m with 10 atoms in the primitive cell, and ended within 0.03 Å of the higher symmetry of space group R-3m."]}, "run_times": {"this_property": ["r²SCAN single point with electric field gradients (10 atoms, 12×12×12 k-mesh): 2.2 min on 16 vCPUs (Intel Xeon).", "r²SCAN single point with electric field gradients on a coarser k-mesh as a check (10 atoms, 864 k-points): 2.9 min on 4 vCPUs (Intel Xeon).", "r²SCAN single point (10 atoms, 384 k-points): 24 s on 16 vCPUs (Intel Xeon).", "Together these used 53 vCPU-minutes."]}}